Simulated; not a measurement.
{"formula": "Cs2SnSe3", "space_group": "C2/m", "property": "electronic permittivity and Born charges", "method": {"name": "HSE06 perturbation theory, with the ions held, on the structure from r²SCAN+rVV10", "program": "dft", "known_error": "In our tests of HSE06 on 19 crystals without moments, the electronic permittivity was typically 2% from the measured one, and at worst 35% too low."}, "notes": ["Those differ slightly, which adds to the error of any difference between the runs, and can by itself fail a check.", "The indices and the reflectance, at normal incidence, hold well below the gap and above the vibrations, and the polarisability is by Clausius and Mossotti's relation. A single permittivity is a mean over directions, and the single index and the reflectance follow from the mean electronic permittivity. The principal indices are listed lowest first, and the birefringence is their spread.", "Tensors have x along a and y in the plane of a and b, and a Born tensor is that of the atom at its site's listed position, with a row for each direction of the field. An element's sites are numbered in the structure's order.", "The structure's stability wasn't tested in HSE06.", "The values leave out spin–orbit coupling.", "The remaining notes are on the crystal's structure and ground state.", "The gap in r²SCAN+rVV10 is typically 20 to 30% too narrow, by our tests."], "caution": "Some of these results are doubtful; see the notes after them.", "values": {"electronic_permittivity": 3.93, "refractive_index": 1.98, "principal_refractive_indices": [1.912, 1.981, 2.055], "birefringence": 0.144, "reflectance_below_the_gap": 0.109, "electronic_polarisability_Å3_per_formula_unit": 27.8, "electronic_permittivity_tensor": [[3.95, 0, 0.09], [0, 3.66, 0], [0.09, 0, 4.2]], "born_charges_e": [{"site": "Cs1", "mean": 1.33, "tensor": [[1.18, 0, 0.31], [0, 1.36, 0], [0.18, 0, 1.44]]}, {"site": "Cs2", "mean": 1.32, "tensor": [[1.33, 0, -0.17], [0, 1.29, 0], [-0.05, 0, 1.34]]}, {"site": "Sn", "mean": 2.44, "tensor": [[2.54, 0, 0.25], [0, 1.49, 0], [0.31, 0, 3.28]]}, {"site": "Se1", "mean": -1.72, "tensor": [[-1.15, 0, -0.49], [0, -1.74, 0], [-0.51, 0, -2.26]]}, {"site": "Se2", "mean": -1.7, "tensor": [[-2.33, 0, -0.11], [0, -1.2, 0], [-0.3, 0, -1.58]]}, {"site": "Se3", "mean": -1.67, "tensor": [[-1.57, 0, 0.21], [0, -1.2, 0], [0.38, 0, -2.22]]}]}, "structure": {"cell": {"a": 14.515, "b": 7.469, "c": 10.479, "beta": 123.91}, "sites": [["Cs", "4i", 0.0863, 0, 0.3662], ["Cs", "4i", 0.3054, 0, 0.1792], ["Sn", "4i", 0.3794, 0, 0.8106], ["Se", "4g", 0, 0.2424, 0], ["Se", "4i", 0.1948, 0, 0.7707], ["Se", "4i", 0.3901, 0, 0.5834]], "relaxed_in": "r²SCAN+rVV10", "starting_structure": "a measured one from the Crystallography Open Database"}, "ground_state": {"method": "r²SCAN+rVV10", "program": "dft", "energy_above_hull_meV_per_atom": 0, "magnetic_order": "none"}, "notes_on_the_results": {"notes": ["The field's k-mesh was a little too coarse. So HSE06's response is corrected by two thirds of the change that r²SCAN shows from that mesh to a converged one, since HSE06's electronic permittivity changed by about that share in our tests. Uncorrected, the mean electronic permittivity is 3.87."]}, "run_times": {"this_property": ["HSE06 single point (12 atoms, 12 k-points): 24 s on 16 vCPUs (AMD EPYC).", "HSE06 DFPT permittivity and Born charges with their ground state (12 atoms, 12 k-points): 14 min on 32 vCPUs (AMD EPYC).", "r²SCAN DFPT permittivity and Born charges with their ground state (12 atoms, 12 k-points): 78 s on 16 vCPUs (AMD EPYC).", "r²SCAN DFPT permittivity and Born charges with their ground state (12 atoms, 36 k-points, further k-points of its own for the field's response): 4.4 min on 4 vCPUs (Intel Xeon 6975P-C).", "Together these used 8.3 vCPU-hours."]}}